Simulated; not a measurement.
{"formula": "TiCrSb", "space_group": "Pnma", "property": "altermagnetism and spin splitting", "method": {"name": "r²SCAN", "program": "dft", "known_error": "Its classing of a given order agreed with a second analysis for all 137 antiferromagnets in our tests, so it is as sure as the calculated order and structure."}, "notes": ["These values belong to the calculated collinear order, which may well not be the real one, and another order would have others.", "In the calculated order, spins are opposed in all of the Cr–Cr pairs at 2.85 Å and in none at 4.01 Å. The real crystal's pattern can be another.", "The values leave out spin–orbit coupling.", "The remaining notes are on the crystal's structure and ground state.", "r²SCAN puts the magnetic metals Cr, Fe and Co too low in energy beside many of their compounds, so one that has been made can seem unstable, most of all where that element is among its competing phases.", "r²SCAN can give a metal moments that are too large, or that the real one lacks, and can choose the wrong order.", "r²SCAN's large moments on Cr made several metals' volumes over 5% too large in our tests."], "values": {"is_altermagnet": false, "largest_spin_moment_within_a_sphere_μB": 3.19, "best_other_order_less_best_altermagnet_meV_per_magnetic_atom": -239}, "structure": {"cell": {"a": 6.694, "b": 4.008, "c": 8.18}, "sites": [["Ti", "4c", 0.0457, 0.25, 0.1861], ["Cr", "4c", 0.133, 0.25, 0.5591], ["Sb", "4c", 0.2404, 0.25, 0.8717]], "relaxed_in": "r²SCAN", "starting_structure": "a guess, made by putting other elements into a known structure and scaling its cell"}, "ground_state": {"method": "r²SCAN", "program": "dft", "energy_above_hull_meV_per_atom": 115, "magnetic_order": "antiferromagnetic"}, "notes_on_the_results": {"notes": ["It isn't an altermagnet, since an inversion takes one spin's atoms to the other's, which makes the two spins' bands the same at every k-point. Of the orders that were searched, the best altermagnet lies 239 meV per Cr higher. That compares the best order of each sort on the structure and k-points of the search's rougher runs, and so leaves out what each gains by relaxing."]}}